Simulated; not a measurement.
{"molecule": "NbCl5(NMe3)", "what": "The cross section and rate for the ionisation of pentachloro(trimethylamine)niobium by electrons, with its polarisability, in the gas", "formula": "C3H9Cl5NNb", "ligands": {"NMe3": "trimethylamine"}, "about": "Each species is calculated as one molecule in vacuum, in its lowest form found. Molecules are chosen to fill series, and some have never been made.", "series": ["The ions of MCl5(NMe3), in the gas", "The ions of NbCl5L (L neutral), in the gas"], "method": {"structure": "The lowest form found of the neutral, a singlet, from starts that the learned potential OrbMol-v2 proposed. It was relaxed in ωB97X-D3(BJ), in PySCF.", "cross_section": "The binary-encounter-Bethe (BEB) model of Kim and Rudd (Phys. Rev. A 50, 3954), a formula with no fitted constant, on the binding and kinetic energies of Hartree–Fock orbitals from PySCF 2.15.1. Those are in def2-TZVP. The level with the largest share (82%) of the orbital that ωB97X-D3(BJ)'s ion lacks is moved to ωB97M-V's vertical ionisation energy, as is any that lies above that, and the others keep Hartree–Fock's energies, which are often too deep. The rates depend strongly on those levels, so they're rougher than the peak. It's the total over all the ions that a collision gives, but leaves out excitation followed by autoionisation. Orbitals of like energies are listed together. Atoms beyond Ne have that basis uncontracted, and SBKJC core potentials, after Huo and Kim (Chem. Phys. Lett. 319, 576). Ionisation from those cores is left out.", "on_G₀W₀'s_levels": "The same sum, on ωB97X-D3(BJ)'s orbitals in that basis, with their binding energies from PySCF's G₀W₀ (density-fitted, by analytic continuation), and with no level moved. Each estimates a band of the photoelectron spectrum, without spin–orbit coupling, though beyond about 20 eV a real band often breaks up into satellites. Levels that DFT puts deeper than 40 eV only keep DFT's energies, and are marked so. A level's make-up is Löwdin's, in the free atoms' orbitals.", "dipole_and_polarisability": "ωB97M-V without its VV10 term, in PySCF, with all electrons in x2c-TZVPPall and diffuse functions. The polarisability is the electronic part alone, from the dipole in small static fields."}, "checks_against_measurements": ["On 1 measured peak cross section of a transition metal's compound, BEB on Hartree–Fock's levels is off by 0.30 Å² (2.0%), but that is too few to judge. BEB on G₀W₀'s levels is off by 9.7%.", "The rates, and the cross sections away from the peak, aren't checked.", "On 23 measured first photoelectron bands of transition metals' compounds (mostly closed shells), G₀W₀ is off by a mean of 0.25 eV (2.6%) and at most 0.7 eV, which passes the limit of 5% that was set beforehand. Their deeper levels aren't checked.", "On 16 measured polarisabilities (of hydrides, halides, three metallocenes and OsO4), ωB97M-V is off by a mean of 0.31 Å³ (3.6%), which passes the limit of 6% that was set beforehand, as do its trends. It had no case like this one, so this counts as unchecked."], "vertical_ionisation_energy_eV": {"ωB97M-V": 10.5, "PBE0-D3(BJ)": 10.04, "r²SCAN-D4": 9.72, "B2GP-PLYP-D3(BJ)": 10.35}, "Hartree–Fock_orbitals_[binding_eV,kinetic_eV,electrons]": [[11.5, 26.1, 2, "moved to the ionisation energy"], [12.2, 25.7, 8], [12.2, 30.1, 4], [13.2, 27.0, 2], [13.7, 25.3, 4], [14.2, 24.7, 4], [14.7, 23.0, 2], [14.9, 33.0, 4], [15.2, 27.6, 4], [15.6, 27.1, 4], [16.2, 27.0, 4], [18.3, 30.7, 4], [19.3, 26.6, 2], [23.4, 38.5, 2], [26.9, 36.7, 4], [29.3, 16.2, 8], [30.0, 14.4, 2], [35.0, 46.1, 2], [50.9, 46.0, 6], [80.7, 31.5, 2], [306.9, 435.9, 6], [425.7, 602.0, 2]], "BEB_cross_section_Å²": {"12 eV": 0.199, "15 eV": 2.55, "20 eV": 9.18, "30 eV": 18.6, "50 eV": 26.6, "70 eV": 28.4, "100 eV": 27.7, "200 eV": 21.9, "500 eV": 12.8, "1000 eV": 7.73}, "its_peak": {"eV": 75, "Å²": 28.4}, "BEB_rate_coefficient_for_Maxwellian_electrons_m³_per_s": {"kT = 2 eV": {"value": 3.7e-16, "with_the_methods'_highest_and_lowest_ionisation_energies": [3.7e-16, 4.3e-16]}, "kT = 3 eV": {"value": 3.9e-15, "with_the_methods'_highest_and_lowest_ionisation_energies": [3.9e-15, 4.3e-15]}, "kT = 5 eV": {"value": 3.1e-14, "with_the_methods'_highest_and_lowest_ionisation_energies": [3.1e-14, 3.2e-14]}, "kT = 10 eV": {"value": 1.8e-13, "with_the_methods'_highest_and_lowest_ionisation_energies": [1.8e-13, 1.9e-13]}}, "on_G₀W₀'s_levels": {"G₀W₀_levels_[binding_eV,kinetic_eV,electrons,make-up]": [[10.5, 26.4, 2, "100% Cl 3p"], [10.9, 36.4, 2, "44% Cl 3p, 35% N 2p"], [11.1, 26.1, 10, "95% Cl 3p"], [12.0, 26.5, 2, "73% Cl 3p"], [12.4, 25.5, 4, "92% Cl 3p"], [13.1, 27.1, 4, "50% Cl 3p"], [13.6, 27.9, 6, "51% Cl 3p"], [13.7, 32.0, 2, "37% C 2p, 21% H 1s"], [13.9, 26.5, 2, "75% Cl 3p"], [13.9, 29.2, 2, "64% Cl 3p, 28% Nb 4d"], [14.0, 28.5, 2, "40% C 2p, 28% H 1s"], [15.0, 27.2, 4, "53% C 2p, 30% H 1s"], [16.8, 31.7, 4, "48% C 2p, 23% H 1s"], [17.4, 26.6, 2, "45% C 2p, 23% N 2p"], [20.8, 39.5, 2, "35% H 1s, 24% C 2s"], [23.7, 37.7, 4, "46% C 2s, 29% H 1s"], [24.5, 16.3, 8, "90% Cl 3s"], [25.0, 14.6, 2, "81% Cl 3s"], [29.7, 46.9, 2, "44% N 2s, 25% C 2s"], [45.1, 45.6, 6, "98% Nb 4p", "DFT's"], [70.5, 31.4, 2, "97% Nb 4s", "DFT's"], [280.9, 435.5, 6, "99% C 1s", "DFT's"], [394.4, 601.5, 2, "100% N 1s", "DFT's"]], "BEB_cross_section_Å²": {"12 eV": 0.788, "15 eV": 4.8, "20 eV": 12.8, "30 eV": 23.6, "50 eV": 32.1, "70 eV": 33.5, "100 eV": 32.2, "200 eV": 25.1, "500 eV": 14.5, "1000 eV": 8.69}, "its_peak": {"eV": 70, "Å²": 33.5}, "BEB_rate_coefficient_for_Maxwellian_electrons_m³_per_s": {"kT = 2 eV": 6.6e-16, "kT = 3 eV": 6.3e-15, "kT = 5 eV": 4.4e-14, "kT = 10 eV": 2.4e-13}, "agreement": "Its first level, at 10.53 eV, is within 1% of ωB97M-V's vertical ionisation energy. Its peak is 18% above that on Hartree–Fock's levels, and its rate at kT = 3 eV is 59% above theirs."}, "in_ωB97M-V": {"dipole_moment_D": 4.69, "mean_polarisability_Å³": 24.8}, "atoms_in_ωB97X-D3(BJ)_Å": "Nb 0.000 0.000 0.000; Cl 2.089 0.922 -0.378; Cl 1.006 -2.083 -0.126; Cl -2.054 -1.063 -0.055; Cl 0.079 0.166 2.246; Cl -0.981 2.082 -0.287; C -1.637 0.208 -2.913; N -0.237 -0.030 -2.479; C 0.178 -1.338 -3.038; C 0.595 1.020 -3.117; H -2.280 -0.607 -2.569; H -2.002 1.154 -2.498; H -1.672 0.256 -4.015; H -0.429 -2.138 -2.596; H 1.233 -1.523 -2.807; H 0.038 -1.335 -4.133; H 0.349 1.999 -2.688; H 1.655 0.811 -2.948; H 0.397 1.035 -4.202", "run_times": ["ωB97X-D3(BJ) relaxations of a neutral species, with its vibrations, and its single points in four functionals and with spin–orbit coupling, and its ions at that structure, its Hartree–Fock orbitals and its dipole in small fields, in PySCF (19 atoms): 1,959 s on 16 vCPUs (AMD EPYC).", "ωB97X-D3(BJ) single points of a neutral and its cation, with the neutral's Hartree–Fock orbitals and G0W0 levels, in PySCF (19 atoms): 395 s on 16 vCPUs (AMD EPYC)."]}